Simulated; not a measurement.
{"formula": "TlFeF3", "space_group": "Cmmm", "property": "relaxed structure and formation energy", "method": {"name": "r²SCAN+U (U = 2.5 eV on Fe)", "program": "our DFT code", "known_error": "On oxides and halides with a U in our tests, it missed measured formation enthalpies by 0.03 eV per atom and volumes by 1% on average. Its competing phases and elements may have used one too. Put on one zero, their energies agreed within 0.13 meV per atom in nine of ten, but about one magnetic run in fifty ended in another state."}, "notes": ["A learned potential took the relaxation's first steps, and DFT finished it. No distortion of lower symmetry was looked for, except any that an order of spins or orbitals brings, so the crystal may be unstable against one.", "The values with spin–orbit coupling rest on a further run, with no atom moved and the spins started along c. All the others leave it out. In our tests on six compounds, our DFT code and VASP differed by 0.01 eV per atom on average in the coupling's effect on the formation energy.", "The hull is built from a list of measured and predicted phases of these elements, in the same method. Most of those were relaxed by a learned potential and then loosely by DFT, which in a few left the potential's cell as it was.", "The energies of the metals with a U, and of O₂, F₂ and Cl₂, each have a shift that is fitted to measured formation enthalpies.", "In our tests on fluorides of Cr and Co, the method favoured the metal's higher valence by about 0.2 eV per metal atom, which bears on the energy above the hull.", "A label such as F1 counts that element's sites, in the structure's order.", "The formation energy is relative to hcp Tl, Fe's fitted energy and F₂'s fitted energy.", "The relaxed crystal is itself among the listed phases, one from the Materials Project.", "Its gap is called direct or indirect in the zone of the magnetic cell, which is twice as large as the crystal's primitive cell and folds its bands.", "In our tests on five chlorides and bromides, the gap in r²SCAN with a U was up to 1.5 eV too narrow. We have tested no fluoride, whose gap may be several eV too narrow.", "With spin–orbit coupling a gap in r²SCAN+U is usually too narrow, so it needn't be nearer the real one than the gap without.", "r²SCAN+U can choose the wrong magnetic order, or give one to a crystal that really has none.", "With a U, an order of the d orbitals can distort a crystal far more than it really does."], "caution": "Some of these results are doubtful; see the notes after them.", "structure": {"cell": {"a": 5.764, "b": 5.97, "c": 4.247}, "sites": [["Tl", "2a", 0, 0, 0], ["Fe", "2c", 0.5, 0, 0.5], ["F", "2b", 0.5, 0, 0], ["F", "4f", 0.25, 0.25, 0.5]], "relaxed_in": "r²SCAN+U (U = 2.5 eV on Fe)", "before_relaxation": {"source": "a calculated one from the Materials Cloud three-dimensional crystals database, as copied in the data set Massive Atomic Diversity", "space_group": "Pm-3m", "cell": {"a": 4.141}, "sites": [["Tl", "1a", 0, 0, 0], ["Fe", "1b", 0.5, 0.5, 0.5], ["F", "3c", 0, 0.5, 0.5]]}}, "values": {"formation_energy_eV_per_atom": -2.315, "energy_above_hull_meV_per_atom": 0, "band_gap_eV": 2.52, "gap_is_direct": false, "least_direct_gap_eV": 2.54, "density_g_per_cm3": 7.21, "volume_Å3_per_atom": 14.62, "magnetic_order": "antiferromagnetic", "kind_of_order_is_decided_in_this_method": true, "net_moment_μB_per_formula_unit": 0.0, "formation_energy_with_spin_orbit_eV_per_atom": -2.275, "band_gap_with_spin_orbit_eV": 2.34, "dimensions_of_bonding": 3, "is_polar": false, "nearest_neighbours_Å": {"Fe–F": 2.07, "Tl–F": 2.88}, "neighbours": {"Tl": "12 F (2 at 2.88, 8 at 2.97 and 2 at 2.98 Å) [TlF₁₂ cuboctahedron]", "Fe": "6 F (4 at 2.07 and 2 at 2.12 Å) [FeF₆ octahedron]", "F1": "2 Fe at 2.12 Å (180° apart) and 4 Tl (2 at 2.88 and 2 at 2.98 Å)", "F2": "2 Fe at 2.07 Å (180° apart) and 4 Tl at 2.97 Å"}, "shortest_distances_of_other_pairs_Å": {"Tl–Fe": 3.58}, "lowest_mixture_of_other_formulas": [{"formula": "Tl2FeF4", "space_group": "I4/mmm", "share_of_atoms": 0.7, "formation_energy_eV_per_atom": -2.194, "structure_is_by_analogy": true}, {"formula": "FeF2", "space_group": "P4_2/mnm", "share_of_atoms": 0.3, "formation_energy_eV_per_atom": -2.537, "structure_is_from": "the Materials Project"}], "energy_above_that_mixture_meV_per_atom": -18}, "notes_on_the_results": {"notes": ["In a separate calculation of its elastic constants at 0 K, a strain lowered the structure's energy, so it came out mechanically unstable. These values are for it undistorted.", "The crystal's relaxation began in space group Pm-3m with 5 atoms in the primitive cell, and didn't keep that symmetry.", "No other structure of this formula was found to lie lower.", "Occupations of the d shells' natural orbitals, out of 1 for each spin, with U = 2.5 eV on Fe: Fe, majority 1.00 × 3, 0.99 × 2 and minority 0.99, 0.09, 0.07, 0.03 × 2.", "The electrons with a U may settle in several states, and this is the lowest that a search found in this cell. The orbitals with a U have less symmetry than the starting structure, and the atoms were free to follow."]}, "run_times": {"relaxation_and_ground_state": ["Our DFT code, r²SCAN+U single point, 3 runs (5 atoms, 128 k-points, spin-polarised): 4 to 5 s each on 4 vCPUs (AMD EPYC), summing to 13 s.", "Our DFT code, r²SCAN+U search for the lowest filling of the orbitals, 3 runs (spin-polarised, light settings): from 5 s (10 atoms, 16 k-points) to 15 s (5 atoms, 32 k-points) on 4 vCPUs (AMD EPYC), summing to 30 s.", "Our DFT code, r²SCAN+U single point, 17 runs: from 3 s (5 atoms, 96 k-points, light settings) to 11 s (10 atoms, 48 k-points, spin-polarised, light settings) on 4 vCPUs (AMD EPYC), summing to 1.8 min.", "Our DFT code, r²SCAN+U relaxation, 3 runs (5 atoms, 128 k-points, spin-polarised): from 4 s (2 steps) to 14 s (6 steps) on 4 vCPUs (AMD EPYC), summing to 25 s.", "Our DFT code, r²SCAN+U relaxation, 2 runs (spin-polarised): 6 s (5 atoms, 490 k-points, 2 steps) and 6 s (10 atoms, 300 k-points, 4 steps) on 16 vCPUs (AMD EPYC).", "Our DFT code, r²SCAN+U single point with band energies, 3 runs (10 atoms, 300 k-points, spin-polarised): from 8 s (bands at 32 k-points) to 13 s (bands at 93 k-points) on 16 vCPUs (AMD EPYC), summing to 30 s.", "Our DFT code, r²SCAN+U single point with band energies (10 atoms, 48 k-points, bands at 9 k-points, spin-polarised): 9 s on 4 vCPUs (AMD EPYC).", "Our DFT code, r²SCAN+U+SOC single point with band energies (10 atoms, 48 k-points, bands at 9 k-points): 73 s on 4 vCPUs (AMD EPYC).", "Our DFT code, r²SCAN+U+SOC single point with band energies (10 atoms, 48 k-points, with a search for the band edges over many further k-points): 49 s on 16 vCPUs (AMD EPYC).", "Together these used 41 vCPU-minutes."]}}